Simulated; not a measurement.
{"formula": "Pt12Ga3Sn", "space_group": "P4/mmm", "property": "optical response and colour of a metal", "method": {"name": "r²SCAN", "program": "dft", "known_error": "In our tests on 21 metals, its reflectance near 633 nm missed the measured one by 4 percentage points in the median, but by 19 to 28 in copper, TiN and AuAl₂, and in an earlier test by 38 in VN."}, "notes": ["The spectrum is that of independent particles, without local fields or spin–orbit coupling. The free electrons' damping isn't calculated, but taken as 0.1 eV. The transitions between bands are smeared by 0.1 eV, and their lifetimes, which would smooth peaks and dips, are left out.", "A reflectance is a flat surface's at normal incidence, and the colour is that of its mirror reflection in daylight. They and ε are means over polarisations. The film is free-standing and has that mean ε, and the sunlight is AM1.5G. The sphere is far smaller than the wavelength, and a value for a range is a mean over photon energy.", "The lowest plasmon is taken as the first energy at which ε₁ rises through zero with an ε₂ under 2, or under 5 if that zero is sharp. The strongest peak of energy loss can lie far higher. Over 8 eV ε₁ often grazes zero, so the plasmon can be many eV wide, and another zero could have counted. Its energy hasn't been tested against measurement."], "structure": {"cell": {"a": 3.937, "c": 15.754}, "sites": [["Pt", "1a", 0, 0, 0], ["Pt", "1b", 0, 0, 0.5], ["Pt", "2g", 0, 0, 0.2461], ["Pt", "4i", 0, 0.5, 0.123], ["Pt", "4i", 0, 0.5, 0.3684], ["Ga", "1c", 0.5, 0.5, 0], ["Ga", "2h", 0.5, 0.5, 0.2443], ["Sn", "1d", 0.5, 0.5, 0.5]], "relaxed_in": "r²SCAN", "starting_structure": "a calculated one from the Alexandria database"}, "values": {"unscreened_plasma_energy_of_free_electrons_eV": 2.84, "least_unscreened_plasma_energy_over_polarisations_eV": 2.49, "polarisation_of_plasmon_and_onset": "across c", "lowest_plasmon_eV": 21.36, "interband_onset_eV": null, "reflectance_percent": {"450 nm": 66, "550 nm": 64, "633 nm": 65, "650 nm": 64}, "permittivity_at_633_nm": {"ε1": 9.1, "ε2": 49}, "interband_ε2": {"0.5 eV": 17, "0.75 eV": 18, "1 eV": 27, "1.25 eV": 30, "1.5 eV": 32, "2 eV": 47, "3 eV": 17, "5 eV": 7.6}, "colour_CIELAB": {"L*": 84, "a*": 0, "b*": -1, "C*": 1}, "sunlight_absorbed_by_an_opaque_piece_percent": 40, "daylight_through_a_10_nm_film_percent": 10, "width_of_hyperbolic_range_eV": 0.0, "absorption_of_a_small_sphere_in_water_um2_per_um3": {"400 to 700 nm": 9.2, "700 to 1350 nm": 2.3}, "mean_interband_ε2_from_800_to_2500_nm": 25}, "ground_state": {"method": "r²SCAN", "program": "dft", "energy_above_hull_meV_per_atom": 12, "magnetic_order": "none"}, "notes_on_the_results": {"notes": ["The free electrons' plasma energy is 2.84 eV (3.0 across c and 2.5 along c). The plasmon is given for light polarised across c, where the crystal conducts best. That polarisation's ε₁ first rises through zero at 0.51 eV, but with an ε₂ of 22 that is too damped to count as a plasmon. The lowest zero that is sharp, or has little loss, is the plasmon at 21.36 eV.", "Up to 8 eV, the mean ε₂ of the transitions between bands has a local peak of 50 at 1.9 eV. For light polarised across c, the ε₂ of the transitions between bands is already over 1 at 0.3 eV, the lowest energy that is looked at, so no onset is given. A clear window, in which it stays under 1 just above the plasmon, is looked for only where the plasmon lies under 5 eV.", "The absorption of a small sphere of it in water has no strong, clear peak between 0.5 and 5 eV, but rises to 60 μm² per μm³ by 5 eV. The sphere's plasmon needs ε₁ near −3.5 and a small ε₂.", "From 7.46 eV to 7.74 eV, ε₁ is negative for one polarisation and positive for another, and that is the widest of several such stretches. But to count as hyperbolic it has to be larger in size than ε₂ in both, and no such range is 0.05 eV wide. Within that stretch it comes nearest at 7.60 eV, where ε is 0.31 + 6.3i across c and −0.19 + 6.4i along c."]}, "run_times": {"this_property": ["r²SCAN single point with independent-particle optics (16 atoms, 256 k-points, 128-point k-mesh for the optics, 270 bands, k·p interpolation between the k-points): 4.1 min on 4 vCPUs (Intel Xeon)."]}}